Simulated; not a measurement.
{"formula": "Cs2ZrF6", "space_group": "P-3m1", "property": "point defect", "of": {"defect": "interstitial F"}, "method": {"name": "HSE06 supercell at one k-point, with the atoms held where r²SCAN left them after a search in PBEsol, and corrected for its size", "program": "VASP 6.6.1, with our DFT code for the band gap and the permittivities, and pydefect 0.10.1 for the correction", "known_error": "This sort of defect wasn't checked systematically, but donors' levels deeper than 0.1 eV were 0.3 eV from measured ones on average, and anion vacancies' 0.5 eV; it binds localised holes less deeply than our study in r²SCAN, by up to 2 eV in the widest gaps."}, "notes": ["Charges from +1 to −1 were calculated, in a supercell of 54 atoms whose images lie 10.0 Å apart. There, at one mean-value k-point, away from Γ, VASP relaxed eleven defect structures with PBEsol, and then, with r²SCAN, the best at each charge that the defect held. A relaxation stops, often at its first step in the second functional, once it is predicted to gain under 4 meV more in the first or 8 meV in the second, and that gain is counted. One that runs out of steps may have up to 50 meV left. The size correction (after Kumagai and Oba) uses a static permittivity of 7.5 to 7.6 by axis.", "Each charge's spin was chosen at a k-point that splits degenerate levels, and in PBEsol unless another came close there, so a higher one may be the true one. Only its likeliest places were calculated, so a lower one may have been missed. Only the nearest neighbours are listed, so longer bonds may be left out.", "The remaining notes are on the crystal's structure and ground state.", "The gap of a halide in r²SCAN is typically 25 to 35% too narrow, by our tests."], "caution": "Some of these results are doubtful; see the notes after them.", "structure": {"cell": {"a": 6.4, "c": 4.977}, "sites": [["Cs", "2d", "1/3", "2/3", 0.3023], ["Zr", "1a", 0, 0, 0], ["F", "6i", 0.1521, 0.8479, 0.7771]], "relaxed_in": "r²SCAN", "starting_structure": "a measured one from the Crystallography Open Database"}, "values": {"host_band_gap_eV": 9.22, "stable_charges": [1, 0, -1], "transition_levels": [{"charges": "+1/0", "above_valence_band_eV": 1.0, "below_conduction_band_eV": 8.21}, {"charges": "0/-1", "above_valence_band_eV": 2.82, "below_conduction_band_eV": 6.39}]}, "ground_state": {"method": "r²SCAN", "program": "our DFT code", "energy_above_hull_meV_per_atom": 0, "magnetic_order": "none"}, "notes_on_the_results": {"notes": ["VASP then ran HSE06 on three of the defect's structures and on the perfect cell, with the atoms held. Those are the states that were stable in r²SCAN or might become so, and the hybrid hasn't tested any other charge. The valence-band top is the perfect cell's highest level, moved by r²SCAN's step from its k-point to the true top, and the gap of 9.2 eV is HSE06's by our DFT code.", "As the Fermi level rises through the gap, the defect's charge goes from +1 to 0, then −1. (+1/0) lies 1.00 eV above the valence-band top and 8.21 eV below the conduction-band bottom. (0/−1) lies 2.82 eV above the valence-band top and 6.39 eV below the conduction-band bottom.", "Counting from the valence-band top, the study from r²SCAN's energies, in the same gap, has (+1/0) unsettled at 0.02 eV; (0/−1) at 4.19 eV. That study's energy at a charge of 0 isn't plain r²SCAN's, whose self-interaction tends to spread a carrier. The trapped hole's energy is taken from its orbital, as calculated in the same structure without that carrier.", "At a charge of −1, it has 1 Zr at 2.08 Å, 2 F at 2.42 Å and 2 Cs at 2.75 Å, and 2 F atoms have moved 0.9 Å away from it. At a charge of 0, with one unpaired electron and 96% of the atoms' spin on two F, it has 1 F at 1.91 Å and 1 Zr at 2.19 Å, and one F atom has moved 0.8 Å away from it. At a charge of +1, it has 2 F at 1.70 to 1.74 Å.", "At a charge of +1, HSE06 leaves a force of 1.0 eV/Å, net of any in the perfect cell, on an atom, so that state might gain up to some tenths of an eV by relaxing. With self-interaction taken out, the study in r²SCAN traps a hole 4.19 eV from the valence-band top, at a charge of 0. Methods can differ by half an eV or more on such a carrier, even on one structure.", "In the study in r²SCAN, the last hole at a charge of +1 is bound hardly more deeply, if at all, than one that traps itself in the perfect crystal, which gains 1.92 eV with its self-interaction avoided. So it may belong or pass to the host, and that charge may not be stable. HSE06 often makes so wide a gap too narrow, by a few tenths of an eV or, in the widest, by over 2 eV, so levels may lie further from one edge or both than is given, and one just inside the true gap may be missed.", "The remaining notes are on the crystal's structure and ground state.", "Learned potentials relaxed some other structures of this formula and put them higher, and DFT didn't calculate them, so one may still be lower."]}, "run_times": {"this_property": ["Our DFT code, r²SCAN single point (9 atoms, 60 k-points): 10 s on 4 vCPUs (Intel Xeon).", "Our DFT code, HSE06 single point with band energies (9 atoms, 36 k-points, bands at 2 k-points): 24 s on 16 vCPUs (Intel Xeon).", "Our DFT code, r²SCAN single point with band energies (9 atoms, 150 k-points, bands at 4 k-points): 12 s on 4 vCPUs (Intel Xeon).", "Our DFT code, r²SCAN DFPT Γ-point phonons, permittivity and Born charges with their ground state (9 atoms, 60 k-points, further k-points of its own for the field's response): 15 s on 16 vCPUs (AMD EPYC).", "pydefect, finite-size charge corrections, 20 runs: 2 s each on 4 vCPUs, summing to 40 s.", "Its runs, timed or not, include those on the perfect crystal, and the semilocal search for the defect's structures."]}}